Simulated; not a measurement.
{"formula": "CoAuSnSe3", "space_group": "Cmcm", "property": "magnetic ground state among collinear orders", "method": {"name": "r²SCAN", "program": "dft", "known_error": "On metals of V to Ni other than oxides and halides in our tests, it told rightly whether a magnet has a net moment or is an antiferromagnet in 82 of 96, made strong magnets' net moments 14% too large on average, and gave moments to 13 of 22 that have no magnetic order. Its competing phases and elements may have used any of our builds. Put on one zero, their energies agreed within 0.13 meV per atom in nine of ten, but about one magnetic run in fifty ended in another state."}, "notes": ["The moments are spins alone, and a site's is that within a sphere whose radius is about 0.4 of its atom's shortest bond.", "A label such as Se1 counts that element's sites, in the structure's order.", "The values with spin–orbit coupling rest on a further run, with no atom moved and the spins started along c. All the others leave it out.", "Plain r²SCAN's moments in the antiferromagnetic metals that we tested were about right where the measured ones are large, but 1 to 2 μB too high where those are about 2 μB or less. Plain r²SCAN also gives moments, small or large, to many metals that have no magnetic order.", "Without a U, r²SCAN can turn an insulating sulfide or selenide with moments into a metal, as r²SCAN did GaV₄S₈ in our tests, though most such metals had no gap in HSE06 either."], "caution": "Some of these results are doubtful; see the notes after them.", "values": {"magnetic_order": "antiferromagnetic", "kind_of_order_is_decided_in_this_method": true, "net_moment_μB_per_formula_unit": 0.0, "site_moments_μB": {"Co": [0.82, -0.82], "Se1": [0.04, -0.04]}, "with_spin_orbit": {"sizes_of_spin_moments_μB": {"Co": 0.82}}, "without_it_on_the_same_k_points": {"sizes_of_spin_moments_μB": {"Co": 0.82}}, "list_of_orders": [{"order": "spins opposed in half of the Co–Co pairs at 3.73 Å, none at 5.07 Å and 3/4 at 7.14 Å", "energy_meV_per_magnetic_atom": -5.5}, {"order": "spins opposed in half of the Co–Co pairs at 3.73 Å, none at 5.07 Å and 1/4 at 7.14 Å", "energy_meV_per_magnetic_atom": -3.7}, {"order": "spins opposed in none of the Co–Co pairs at 3.73 Å, none at 5.07 Å and all at 7.14 Å", "energy_meV_per_magnetic_atom": -3.7}, {"order": "the ground state's order (spins opposed in all of the Co–Co pairs at 3.73 Å, none at 5.07 Å and half at 7.14 Å)", "energy_meV_per_magnetic_atom": -3.7}, {"order": "parallel spins", "energy_meV_per_magnetic_atom": 0}, {"order": "spins opposed in all of the Co–Co pairs at 3.73 Å, all at 5.07 Å and half at 7.14 Å", "energy_meV_per_magnetic_atom": 115}]}, "structure": {"cell": {"a": 3.716, "b": 13.927, "c": 10.082}, "sites": [["Co", "4a", 0, 0, 0], ["Au", "4c", 0, 0.3302, 0.25], ["Sn", "4c", 0, 0.6782, 0.25], ["Se", "4c", 0, 0.036, 0.25], ["Se", "8f", 0, 0.3889, 0.0172]], "relaxed_in": "r²SCAN", "starting_structure": "a calculated one from the Open Quantum Materials Database"}, "ground_state": {"method": "r²SCAN", "program": "dft", "energy_above_hull_meV_per_atom": 90}, "notes_on_the_results": {"notes": ["By their coarse meshes of k-points, the list's energies can be several meV off.", "Spins are opposed in all of the Co–Co pairs at 3.72 Å and in none at 5.04 Å. The spins form alternating (110) layers, 3.6 Å apart. The pairs that Se bridges at over 140° are Co–Se–Co at 5.04 Å (158°), all parallel.", "This is the lowest state found from 23 collinear starts. The list's distances and energies, per Co, are from rougher runs with fewer k-points, on the structure relaxed from parallel spins. With the two compared states relaxed and with the full k-points, this state lies 4.9 meV per Co below parallel spins. The order that is lowest in the list ends 1.7 meV per Co above this one. The list leaves out further states, from +35 up."]}}